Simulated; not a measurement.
{"formula": "BaCuSF", "space_group": "P4/nmm", "property": "point defect", "of": {"defect": "Pm on Cu's site"}, "method": {"name": "r²SCAN supercell at one k-point, searched from several starting structures in PBEsol, corrected for its size, and set against HSE06's band edges, with the 4f electrons of Pm held in the core, as many as Pm³⁺ has", "program": "VASP 6.6.1, with our DFT code for the band edges and the permittivity, and pydefect 0.10.1 for the correction", "known_error": "This sort of defect wasn't checked systematically, but donors' levels deeper than 0.1 eV were 0.4 eV from measured ones on average, and anion vacancies' 0.6 eV; any level at which the 4f shell of Pm gains or loses an electron is missing, and so is any charge that needs one; formation energies were 0.5 eV off for Schottky and Frenkel pairs, nearly all in halides, and a like calculation of neutral oxygen vacancies was 0.8 eV off."}, "notes": ["Charges from +2 to −4 were calculated, in a supercell of 64 atoms whose images lie 11.6 Å apart. There, at one mean-value k-point, away from Γ, VASP relaxed 32 defect structures with PBEsol, and then, with r²SCAN, the best at each charge that the defect held. A relaxation stops, often at its first step in the second functional, once it is predicted to gain under 4 meV more in the first or 8 meV in the second, and that gain is counted. One that runs out of steps may have up to 50 meV left. The size correction (after Kumagai and Oba) uses a static permittivity of 12.2 to 14.0 by axis.", "The 4f electrons of Pm are held in the core, so any band edge, level or trapping that they would bring is left out.", "F₂ is taken as no richer than at 1000 K and 1 bar, and all else is at 0 K.", "The remaining notes are on the crystal's structure and ground state.", "r²SCAN puts Cu's and Ag's filled d levels too high, so such a compound's gap is typically 0.6 to 1.1 eV too narrow, and can close."], "caution": "Some of these results are doubtful; see the notes after them.", "structure": {"origin_choice": 2, "cell": {"a": 4.092, "c": 9.071}, "sites": [["Ba", "2c", 0.25, 0.25, 0.3209], ["Cu", "2a", 0.75, 0.25, 0], ["S", "2c", 0.25, 0.25, 0.8568], ["F", "2b", 0.75, 0.25, 0.5]], "relaxed_in": "r²SCAN", "starting_structure": "a calculated one from the Materials Project"}, "values": {"host_band_gap_eV": 2.76, "stable_charges": [2, 1, 0, -2], "further_charges_may_be_stable": true, "transition_levels": [{"charges": "+2/+1", "above_valence_band_eV": 1.67, "below_conduction_band_eV": 1.1}, {"charges": "+1/0", "above_valence_band_eV": 1.9, "below_conduction_band_eV": 0.86}, {"charges": "0/-2", "above_valence_band_eV": 2.35, "below_conduction_band_eV": 0.41}], "formation_energy_with_fermi_level_at_valence_band_top_eV": {"+2": 2.1, "+1": 3.76, "0": 5.67, "-1": 8.04, "-2": 10.38, "-3": 13.19, "-4": 16.38}, "formation_energy_with_fermi_level_in_mid_gap_eV": 4.86, "growth_for_these_energies": {"favours_the_defect": "most", "chemical_potentials_from_elements_at_0_K_eV": {"Pm": -5.21, "Cu": 0.0}, "in_equilibrium_with": ["elemental Cu", "solid BaF₂ from the Materials Project", "solid BaS from the Materials Project", "solid BaPmCuS₃ (structure by analogy)"]}, "unpaired_electrons_outside_4f_shells": {"+2": 0, "+1": 1, "0": 0, "-2": 0}, "capture_of_a_carrier": {"charge_before": 1, "captures": "hole", "zero_phonon_line_eV": 1.67, "relaxation_energy_eV": 0.4, "mean_phonon_energy_meV": 28, "huang_rhys_factor": 14.3, "classical_barrier_to_nonradiative_capture_eV": 1.01, "emission_peak_if_radiative_eV": 1.27, "emission_width_at_300_K_eV": 0.35}}, "ground_state": {"method": "r²SCAN", "program": "our DFT code", "energy_above_hull_meV_per_atom": 0, "magnetic_order": "none"}, "notes_on_the_results": {"notes": ["Aligned by the mean electrostatic potential, HSE06's valence-band top lies 0.70 eV below r²SCAN's, and its conduction-band bottom 0.18 eV above r²SCAN's, whose gap is 1.87 eV with the supercell's settings. Unless it is said below, a deep level stays put while those edges move, so its depth changes by that edge's shift.", "The level (0/−2) takes more than one electron at once, but there the charge −1 lies 0.02 eV higher, so near that a negative U isn't shown.", "At a charge of +2, it has 4 S at 2.60 Å and 4 Cu at 3.08 Å, where Cu had 4 S at 2.42 Å and 4 Cu at 2.89 Å. At a charge of +1, with one unpaired electron and 66% of the atoms' spin on one Pm, it has 4 S at 2.64 Å and 4 Cu at 3.10 Å, where Cu had 4 S at 2.42 Å and 4 Cu at 2.89 Å. At a charge of 0, it has 4 S at 2.64 to 2.71 Å and 5 Cu at 2.85 to 3.21 Å, where Cu had 4 S at 2.42 Å and 4 Cu at 2.89 Å, and lies 0.3 Å off the site, and one Cu atom has moved 0.9 Å towards the defect's site. At a charge of −2, it has 4 S at 2.72 to 2.81 Å and 6 Cu at 2.79 to 3.25 Å, where Cu had 4 S at 2.42 Å and 4 Cu at 2.89 Å, and lies 0.4 Å off the site, and 2 Cu atoms have moved 1.0 Å towards the defect's site.", "At a charge of −4 it or the atoms near it can rearrange, but the best such structure that was found misses being stable by 0.48 eV where it comes nearest: it has 6 Cu at 2.62 to 3.24 Å, 4 S at 2.79 to 2.90 Å and 2 Ba at 3.65 to 3.70 Å, where Cu had 4 S at 2.42 Å, 4 Cu at 2.89 Å and 2 Ba at 3.56 Å, and 2 Cu atoms have moved 1.1 to 1.4 Å towards the defect's site.", "At a charge of +1 the defect can capture a hole from the valence-band top, which frees 1.67 eV. The atoms then move, by 2.6 amu^½ Å in mass-weighted distance, and give 0.40 eV to phonons, so the emission peaks at 1.27 eV. Of that relaxation, 0.20 eV is the correction for the cell's size, mostly for the ions' polarisation beyond it. The motion and its forces are only those within the cell. By the forces that set off that motion, the phonons' mean energy is 28 meV, and so the Huang–Rhys factor is 14. That makes the band 0.25 eV wide at half its height in the cold, and 0.35 eV at 300 K. The two states' parabolas cross 1.0 eV up, which is the classical barrier to capture without light. Any error in HSE06's gap passes into these energies. Stiff modes rule the phonons' mean energy, so the Huang–Rhys factor is a lower bound. This isn't the light of a transition within Pm's own d or f shells, which wasn't calculated. In our tests in GaN, this method's emission peaks were 0.15 to 0.9 eV too low.", "The size correction reaches 1.7 eV, so the energy at a charge of −4 is less sure. The charge +1 is stable by only 0.12 eV, which is within this method's error, so it may not be stable at all. Only the nearest neighbours are listed, so longer bonds may be left out. HSE06 often makes so wide a gap too narrow, by a few tenths of an eV or, in the widest, by over 2 eV, so levels may lie further from one edge or both than is given, and one just inside the true gap may be missed. The edges' error also passes into the formation energies of charged states, and of those with a shallow or localised carrier."]}, "run_times": {"this_property": ["Our DFT code, r²SCAN single point (8 atoms, 64 k-points): 16 s on 4 vCPUs (AMD EPYC 7R43).", "Our DFT code, HSE06 single point (8 atoms, 64 k-points): 10 s on 16 vCPUs (AMD EPYC).", "Our DFT code, r²SCAN single point with band energies (8 atoms, 128 k-points, bands at 4 k-points): 4 s on 4 vCPUs (AMD EPYC 9R45).", "Our DFT code, r²SCAN DFPT Γ-point phonons, permittivity and Born charges with their ground state (8 atoms, 100 k-points, further k-points of its own for the field's response): 63 s on 4 vCPUs (Intel Xeon 6975P-C).", "pydefect, finite-size charge corrections, 35 runs: 2 to 3 s each on 4 vCPUs (AMD EPYC), summing to 86 s.", "Its runs, timed or not, include those on the perfect crystal, and any on an element, but not those behind its hull of competing phases."]}}